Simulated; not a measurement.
{"formula": "Zr3Rh2IrGa3", "space_group": "P-62m", "property": "electric field gradients and quadrupole couplings", "method": {"name": "r²SCAN", "program": "dft", "known_error": "These runs use's own PAW data, which differ from the ground state's."}, "notes": ["The gradients are for atoms at rest. Vzz is the tensor's principal value of largest size. A coupling is the size of eQVzz/h, for the isotope's tabulated quadrupole moment Q (Stone, IAEA, INDC(NDS)-0833, 2021).", "Spin–orbit coupling is left out, which can move the gradients at and beside Ir. In our tests it moved some heavy elements' by next to nothing, and Bi's in Bi₂Se₃ by over half."], "caution": "Some of these results are doubtful; see the notes after them.", "values": {"sites": {"Zr": {"Vzz_1e21_V_per_m2": -1.42, "asymmetry": 0.4, "isotope": "91Zr", "quadrupole_coupling_size_MHz": 6.04, "highest_NQR_line_MHz": 1.76}, "Rh": {"Vzz_1e21_V_per_m2": 16.0, "asymmetry": 0.0}, "Ir": {"Vzz_1e21_V_per_m2": 29.0, "asymmetry": 0.0, "Vzz_axis": "along c", "isotope": "191Ir", "quadrupole_coupling_size_MHz": 572, "highest_NQR_line_MHz": 286}, "Ga": {"Vzz_1e21_V_per_m2": 3.22, "asymmetry": 0.07, "isotope": "69Ga", "quadrupole_coupling_size_MHz": 13.3, "highest_NQR_line_MHz": 6.66}}}, "structure": {"cell": {"a": 7.169, "c": 3.442}, "sites": [["Zr", "3f", 0.3962, 0, 0], ["Rh", "2d", "1/3", "2/3", 0.5], ["Ir", "1a", 0, 0, 0], ["Ga", "3g", 0.7315, 0, 0.5]], "relaxed_in": "r²SCAN", "starting_structure": "a calculated one from the Open Quantum Materials Database"}, "ground_state": {"method": "r²SCAN", "program": "dft", "energy_above_hull_meV_per_atom": 27, "magnetic_order": "none"}, "notes_on_the_results": {"notes": ["By Löwdin's projections in the DFT code, Ir's d orbitals hold 8.05 electrons, and dxy + dx²−y² − (dxz + dyz)/2 − dz² is 0.00, with z along the axis of Vzz. These counts move charge from anions to cations, so they compare only between sites with like neighbours, and to about 0.03 electron. A positive imbalance makes Vzz more positive, but uneven p orbitals, which aren't counted, often outweigh it.", "The gradient at Ir is less sure than the known error says.", "At Zr, Rh and Ga, a coarser mesh of k-points may change the gradient by up to a quarter, or by 0.04 × 10²¹ V/m² where it is small."]}, "run_times": {"this_property": ["r²SCAN single point with electric field gradients (9 atoms, 3,456 k-points): 59 s on 4 vCPUs (Intel Xeon).", "r²SCAN single point with electric field gradients on a coarser k-mesh as a check (9 atoms, 1,539 k-points): 77 s on 4 vCPUs (Intel Xeon).", "r²SCAN single point (9 atoms, 686 k-points): 26 s on 4 vCPUs (AMD EPYC).", "Together these used 11 vCPU-minutes."]}}